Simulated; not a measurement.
{"material": "amorphous Al₀.₈Si₀.₂O₁.₆ on SiGe₃", "family": "amorphous insulators on silicon, germanium and other cubic channels", "design": {"channel": "SiGe3", "host": "Al", "guest": "Si", "share": 0.2, "nitrogen": 0}, "what": "one periodic stack of amorphous Al₀.₈Si₀.₂O₁.₆ and SiGe₃(001), with two interfaces", "formula": "Al44Ge64O104Si35", "method": "A stack is periodic, with two abrupt interfaces on SiGe₃(001), and has no native oxide, interlayer, hydrogen or fixed charge. The insulator has just enough extra anions to take the electrons of the faces' cut bonds. The channel is an unstrained, ordered cell of eight atoms, and not a random alloy. The insulator was melted and quenched between the faces by the learned potential PET-MAD, with every mass set to 25 u, under restraints that keep the channel whole, its back bonds free of anions, the anions apart and the film unpolarised. Then r²SCAN relaxed it for up to about eight steps at one k-point, with the channel's inner planes held, and lined up the two sides by the potentials at their atoms. The insulator's edges are medians over 6 cells of the glass alone, which PET-MAD quenched and r²SCAN relaxed. They are from PBE0 with 1/ε∞ of exact exchange, in one snapshot of PET-MAD's zero-point and 300 K vibrations. The channel's edges are HSE06's at r²SCAN's lattice, with the valence edge raised as spin–orbit coupling raises r²SCAN's. The code is our DFT code, but for the channel's lattice and spin–orbit shift and the glass's ε∞, which are VASP's.", "check_against_measurements": {"summary": "This method failed its check, against internal photoemission from one group on 12 channels and photoemission from seven groups on silicon. Between channels, a change in the insulator's conduction edge over the channel's valence edge was 0.68 eV off (root mean square), where 0.5 was allowed and predicting no change gives 0.70. A change of insulator was 0.69 eV off for electrons, against 0.64, and 0.87 for holes, against 0.92. Without silica, both were about twice as far off as predicting no change. Against internal photoemission, the conduction edges of insulators other than silica lay 0.5 eV too low on silicon, on average, and 0.5 eV too high on germanium. Barriers for holes were 0.7 eV too high on average, and Al₂O₃'s and HfO₂'s on silicon 0.9 to 2.3 eV too high. Nine of the alloy channels weren't compared, SiGe among them. The channel's gap, which the barrier for electrons subtracts, is unchecked, as are the density, the permittivity and the bonds.", "properties": {}}, "caveats": ["The potential feels no long-range field, and it sets where the ions near the interface end up, and so the interface's dipole. Melting eight pairs again in r²SCAN moved their mean barriers by up to 0.7 eV, and the standard errors leave that out.", "A stack has a gap if r²SCAN gives it over 0.3 eV at its one k-point. The others are averaged in, and the mean is unsound if they are the majority.", "By our own rule, a cell is partly crystallised if its cations' strongest Bragg peak is over half a perfect crystal's. Glassy ones have 0.15 to 0.4 of it, and some lie between.", "The hybrid's gaps of these glasses can miss those of real films by about 2 eV either way. Silica's is 9.9 eV against a measured 8.9 (Afanas'ev and Stesmans, 2000)."], "this_stack": {"electron_barrier_ev": 3.606, "hole_barrier_ev": 3.109, "r2scan_gap_at_one_k_point_ev": 0.416}, "mean_of_all_stacks": {"electron_barrier_ev": 2.854, "hole_barrier_ev": 3.862, "percent_with_a_gap": 100.0}, "partly_crystallised": false, "strongest_bragg_peak_of_the_cations": 0.168, "mean_atom_of_the_channel_faces": {"bonds_to_insulator_anions": 1.938, "bonds_to_insulator_cations": 0.062, "bonds_along_the_face": 0.0, "share_with_under_four_bonds": 0.062}, "largest_force_left_ev_angstrom": 0.047, "quench_ps": 13.8, "structure_from_learned_potential": {"lattice_angstrom": [[11.229, 0.0, 0.0], [0.0, 11.229, 0.0], [0.0, 0.0, 32.172]], "sites_fractional": [["Ge", 0.9921, 0.9834, 0.4202], ["Ge", 0.2451, 0.2565, 0.4343], ["Ge", 0.9695, 0.4558, 0.4402], ["Ge", 0.2345, 0.7626, 0.4254], ["Ge", 0.5582, 0.0319, 0.4407], ["Ge", 0.7503, 0.2577, 0.4259], ["Ge", 0.4653, 0.4694, 0.4371], ["Ge", 0.7792, 0.7845, 0.453], ["Ge", 0.379, 0.1121, 0.3985], ["Ge", 0.3759, 0.6266, 0.3928], ["Ge", 0.8686, 0.1242, 0.385], ["Ge", 0.8632, 0.6239, 0.4005], ["Si", 0.1172, 0.3751, 0.3908], ["Si", 0.1206, 0.8725, 0.3779], ["Si", 0.6145, 0.3815, 0.3895], ["Si", 0.6468, 0.8775, 0.395], ["Si", 0.2546, 0.0032, 0.3482], ["Si", 0.2476, 0.5008, 0.3503], ["Si", 0.7458, 0.9967, 0.3466], ["Si", 0.747, 0.5027, 0.351], ["Ge", 0.0015, 0.2509, 0.3471], ["Ge", 0.9891, 0.7352, 0.3481], ["Ge", 0.4943, 0.2456, 0.3504], ["Ge", 0.5081, 0.7561, 0.3522], ["Ge", 0.1264, 0.1236, 0.3054], ["Ge", 0.3736, 0.3764, 0.3054], ["Ge", 0.1264, 0.6236, 0.3054], ["Ge", 0.3736, 0.8764, 0.3054], ["Ge", 0.6264, 0.1236, 0.3054], ["Ge", 0.8736, 0.3764, 0.3054], ["Ge", 0.6264, 0.6236, 0.3054], ["Ge", 0.8736, 0.8764, 0.3054], ["Ge", 0.0014, 0.9986, 0.2608], ["Ge", 0.2486, 0.2514, 0.2608], ["Ge", 0.0014, 0.4986, 0.2608], ["Ge", 0.2486, 0.7514, 0.2608], ["Ge", 0.5014, 0.9986, 0.2608], ["Ge", 0.7486, 0.2514, 0.2608], ["Ge", 0.5014, 0.4986, 0.2608], ["Ge", 0.7486, 0.7514, 0.2608], ["Ge", 0.3736, 0.1236, 0.2172], ["Ge", 0.3736, 0.6236, 0.2172], ["Ge", 0.8736, 0.1236, 0.2172], ["Ge", 0.8736, 0.6236, 0.2172], ["Si", 0.1264, 0.3764, 0.2172], ["Si", 0.1264, 0.8764, 0.2172], ["Si", 0.6264, 0.3764, 0.2172], ["Si", 0.6264, 0.8764, 0.2172], ["Si", 0.2486, 0.9986, 0.1745], ["Si", 0.2486, 0.4986, 0.1745], ["Si", 0.7486, 0.9986, 0.1745], ["Si", 0.7486, 0.4986, 0.1745], ["Ge", 0.0014, 0.2514, 0.1745], ["Ge", 0.0014, 0.7514, 0.1745], ["Ge", 0.5014, 0.2514, 0.1745], ["Ge", 0.5014, 0.7514, 0.1745], ["Ge", 0.1264, 0.1236, 0.1309], ["Ge", 0.3736, 0.3764, 0.1309], ["Ge", 0.1264, 0.6236, 0.1309], ["Ge", 0.3736, 0.8764, 0.1309], ["Ge", 0.6264, 0.1236, 0.1309], ["Ge", 0.8736, 0.3764, 0.1309], ["Ge", 0.6264, 0.6236, 0.1309], ["Ge", 0.8736, 0.8764, 0.1309], ["Ge", 0.9986, 0.9987, 0.0831], ["Ge", 0.2508, 0.2556, 0.0845], ["Ge", 0.0018, 0.4968, 0.0855], ["Ge", 0.2463, 0.755, 0.0832], ["Ge", 0.4991, 0.0023, 0.0846], ["Ge", 0.7569, 0.2479, 0.086], ["Ge", 0.4938, 0.5004, 0.0864], ["Ge", 0.7539, 0.7546, 0.0869], ["Ge", 0.373, 0.1301, 0.0386], ["Ge", 0.3644, 0.6184, 0.0398], ["Ge", 0.8754, 0.1246, 0.0363], ["Ge", 0.8804, 0.6293, 0.0438], ["Si", 0.1323, 0.3843, 0.0401], ["Si", 0.1211, 0.8796, 0.0368], ["Si", 0.635, 0.3837, 0.0484], ["Si", 0.6367, 0.8843, 0.0443], ["Si", 0.233, 0.0192, 0.9961], ["Si", 0.2192, 0.524, 0.9918], ["Si", 0.7306, 0.0166, 0.994], ["Si", 0.7345, 0.5259, 0.0066], ["Ge", 0.0325, 0.2392, 0.995], ["Ge", 0.0061, 0.7314, 0.9921], ["Ge", 0.5365, 0.2468, 0.0021], ["Ge", 0.5282, 0.7305, 0.009], ["O", 0.3826, 0.8062, 0.6873], ["O", 0.3582, 0.5198, 0.7043], ["O", 0.3971, 0.4708, 0.581], ["Al", 0.5073, 0.5112, 0.5393], ["O", 0.9334, 0.1523, 0.5032], ["O", 0.0552, 0.0248, 0.8163], ["O", 0.2785, 0.8564, 0.4662], ["Al", 0.0326, 0.7595, 0.7529], ["O", 0.7806, 0.415, 0.8085], ["Si", 0.5211, 0.5085, 0.8783], ["O", 0.8543, 0.3516, 0.4529], ["O", 0.2478, 0.5304, 0.5208], ["O", 0.2123, 0.3232, 0.5666], ["Si", 0.0785, 0.9737, 0.6913], ["Al", 0.6725, 0.1238, 0.8284], ["Al", 0.2697, 0.4064, 0.9027], ["O", 0.4221, 0.2866, 0.8105], ["O", 0.5679, 0.3147, 0.9516], ["Al", 0.284, 0.385, 0.6912], ["O", 0.8068, 0.278, 0.5562], ["O", 0.0642, 0.461, 0.7092], ["Al", 0.8717, 0.2949, 0.8131], ["O", 0.4464, 0.6581, 0.7506], ["Al", 0.2303, 0.0278, 0.831], ["Si", 0.7988, 0.7098, 0.7485], ["Si", 0.4407, 0.7884, 0.5669], ["O", 0.4462, 0.131, 0.9187], ["Si", 0.0407, 0.4811, 0.8498], ["Al", 0.5994, 0.1764, 0.9221], ["O", 0.4863, 0.043, 0.6829], ["O", 0.7627, 0.976, 0.6203], ["O", 0.6354, 0.6206, 0.9904], ["O", 0.769, 0.249, 0.9189], ["O", 0.6296, 0.9727, 0.8336], ["Al", 0.3057, 0.3574, 0.6078], ["O", 0.6369, 0.4457, 0.5516], ["O", 0.5799, 0.838, 0.6531], ["Si", 0.7464, 0.3121, 0.6672], ["Si", 0.4623, 0.9128, 0.6677], ["Al", 0.8719, 0.0756, 0.6324], ["O", 0.5511, 0.5424, 0.8286], ["O", 0.0643, 0.7676, 0.8095], ["Al", 0.1357, 0.6106, 0.4949], ["Al", 0.6868, 0.852, 0.6111], ["O", 0.1516, 0.477, 0.8805], ["O", 0.882, 0.8825, 0.8674], ["O", 0.2099, 0.4315, 0.6449], ["O", 0.1032, 0.065, 0.4463], ["Al", 0.0761, 0.7398, 0.576], ["Al", 0.7127, 0.5498, 0.8156], ["O", 0.4347, 0.2243, 0.7357], ["O", 0.437, 0.884, 0.8889], ["O", 0.024, 0.2894, 0.9427], ["Al", 0.9399, 0.0286, 0.8527], ["O", 0.3733, 0.2875, 0.6557], ["Al", 0.5888, 0.0149, 0.5392], ["O", 0.2124, 0.0255, 0.8877], ["O", 0.85, 0.501, 0.577], ["O", 0.0135, 0.8641, 0.7139], ["Al", 0.4232, 0.2214, 0.8642], ["O", 0.0524, 0.4718, 0.4904], ["O", 0.2268, 0.3308, 0.7399], ["Al", 0.0804, 0.1176, 0.4964], ["Al", 0.0833, 0.3873, 0.7565], ["O", 0.2786, 0.4499, 0.9554], ["O", 0.1245, 0.0006, 0.53], ["O", 0.3521, 0.7262, 0.602], ["Al", 0.2522, 0.8191, 0.6435], ["O", 0.9949, 0.1183, 0.8941], ["Al", 0.9187, 0.2558, 0.9032], ["Al", 0.0693, 0.1241, 0.7729], ["Al", 0.6547, 0.7068, 0.6726], ["O", 0.963, 0.5839, 0.6485], ["O", 0.834, 0.1421, 0.8351], ["O", 0.9247, 0.6381, 0.7343], ["O", 0.7025, 0.6192, 0.7665], ["O", 0.1342, 0.6522, 0.4437], ["O", 0.6241, 0.2621, 0.687], ["O", 0.4739, 0.0879, 0.5676], ["O", 0.2184, 0.1421, 0.7912], ["O", 0.1214, 0.6238, 0.9786], ["O", 0.4794, 0.628, 0.9008], ["Al", 0.1438, 0.1513, 0.9127], ["O", 0.746, 0.7722, 0.7082], ["Al", 0.6731, 0.8204, 0.8444], ["O", 0.236, 0.0859, 0.5928], ["O", 0.6292, 0.1154, 0.9772], ["O", 0.1378, 0.7448, 0.5245], ["O", 0.5142, 0.5049, 0.4853], ["O", 0.7302, 0.7018, 0.6234], ["O", 0.9616, 0.5982, 0.8551], ["Al", 0.3206, 0.2416, 0.7719], ["O", 0.3031, 0.9549, 0.9603], ["O", 0.8384, 0.2049, 0.6574], ["O", 0.734, 0.062, 0.5388], ["Al", 0.1784, 0.3833, 0.5196], ["O", 0.3157, 0.6461, 0.8245], ["O", 0.3466, 0.3702, 0.4508], ["O", 0.1457, 0.1226, 0.972], ["O", 0.3907, 0.0719, 0.8416], ["O", 0.9563, 0.3505, 0.8599], ["O", 0.3872, 0.9313, 0.6231], ["O", 0.9061, 0.8858, 0.4517], ["O", 0.7054, 0.3707, 0.6231], ["Si", 0.497, 0.5425, 0.7235], ["O", 0.8092, 0.4181, 0.6941], ["Al", 0.122, 0.5628, 0.6466], ["O", 0.2078, 0.9394, 0.6751], ["O", 0.5736, 0.5848, 0.6846], ["Si", 0.3579, 0.0213, 0.5841], ["Al", 0.2206, 0.7506, 0.8057], ["Al", 0.5201, 0.7711, 0.9143], ["Al", 0.7022, 0.3865, 0.9324], ["Al", 0.0916, 0.0151, 0.5929], ["O", 0.8668, 0.7968, 0.7814], ["O", 0.0732, 0.0869, 0.7218], ["Al", 0.457, 0.6552, 0.8063], ["O", 0.1748, 0.2496, 0.4868], ["O", 0.296, 0.8906, 0.8138], ["O", 0.5347, 0.9769, 0.4901], ["O", 0.0799, 0.467, 0.8017], ["O", 0.5725, 0.8593, 0.5688], ["Al", 0.9245, 0.5169, 0.6976], ["O", 0.1502, 0.607, 0.5926], ["Al", 0.8194, 0.8454, 0.9197], ["O", 0.4493, 0.6666, 0.5399], ["O", 0.591, 0.2004, 0.8677], ["O", 0.1455, 0.8608, 0.6], ["O", 0.1953, 0.7224, 0.7507], ["Al", 0.4528, 0.9236, 0.8352], ["O", 0.9893, 0.2622, 0.7755], ["O", 0.7927, 0.4541, 0.9685], ["O", 0.5306, 0.7869, 0.8212], ["O", 0.7604, 0.6896, 0.8399], ["O", 0.65, 0.16, 0.4529], ["Al", 0.9191, 0.7371, 0.8336], ["O", 0.9274, 0.7639, 0.9466], ["O", 0.6538, 0.4692, 0.8916], ["Al", 0.8642, 0.6277, 0.6063], ["O", 0.2048, 0.6808, 0.6688], ["Al", 0.4858, 0.1984, 0.685], ["O", 0.4215, 0.4016, 0.883], ["Al", 0.5438, 0.2933, 0.7708], ["Al", 0.2158, 0.8811, 0.5145], ["Si", 0.8501, 0.1461, 0.5438], ["O", 0.7893, 0.9669, 0.9524], ["Al", 0.3579, 0.0015, 0.912], ["O", 0.014, 0.0155, 0.6461], ["Al", 0.3054, 0.6836, 0.7142], ["O", 0.6586, 0.2015, 0.7832], ["O", 0.2517, 0.252, 0.892], ["Si", 0.7506, 0.3987, 0.5767], ["O", 0.6715, 0.8103, 0.9009], ["O", 0.9442, 0.0943, 0.5806], ["Al", 0.2996, 0.5936, 0.5712], ["O", 0.4932, 0.8075, 0.9648], ["O", 0.9271, 0.7406, 0.5777], ["O", 0.5427, 0.4357, 0.7505], ["O", 0.349, 0.8987, 0.5481]]}, "structure_after_r2scan": {"lattice_angstrom": [[11.229, 0.0, 0.0], [0.0, 11.229, 0.0], [0.0, 0.0, 32.172]], "sites_fractional": [["Ge", 0.9942, 0.9815, 0.4228], ["Ge", 0.2442, 0.258, 0.4366], ["Ge", 0.9654, 0.453, 0.4421], ["Ge", 0.2336, 0.7589, 0.4267], ["Ge", 0.5589, 0.0281, 0.4431], ["Ge", 0.7489, 0.2537, 0.4281], ["Ge", 0.4663, 0.4687, 0.4389], ["Ge", 0.7845, 0.7862, 0.458], ["Ge", 0.3779, 0.1121, 0.3994], ["Ge", 0.3774, 0.626, 0.3938], ["Ge", 0.8698, 0.1217, 0.3868], ["Ge", 0.8599, 0.6268, 0.4004], ["Si", 0.1161, 0.3746, 0.3915], ["Si", 0.1209, 0.8709, 0.3794], ["Si", 0.6151, 0.3797, 0.3909], ["Si", 0.6491, 0.8717, 0.396], ["Si", 0.2538, 0.0024, 0.3489], ["Si", 0.2475, 0.5011, 0.3512], ["Si", 0.7448, 0.9957, 0.348], ["Si", 0.7469, 0.5016, 0.3516], ["Ge", 0.0004, 0.2502, 0.3479], ["Ge", 0.9885, 0.7351, 0.3489], ["Ge", 0.4943, 0.2452, 0.3513], ["Ge", 0.5084, 0.7557, 0.3524], ["Ge", 0.1264, 0.1236, 0.3054], ["Ge", 0.3736, 0.3764, 0.3054], ["Ge", 0.1264, 0.6236, 0.3054], ["Ge", 0.3736, 0.8764, 0.3054], ["Ge", 0.6264, 0.1236, 0.3054], ["Ge", 0.8736, 0.3764, 0.3054], ["Ge", 0.6264, 0.6236, 0.3054], ["Ge", 0.8736, 0.8764, 0.3054], ["Ge", 0.0014, 0.9986, 0.2608], ["Ge", 0.2486, 0.2514, 0.2608], ["Ge", 0.0014, 0.4986, 0.2608], ["Ge", 0.2486, 0.7514, 0.2608], ["Ge", 0.5014, 0.9986, 0.2608], ["Ge", 0.7486, 0.2514, 0.2608], ["Ge", 0.5014, 0.4986, 0.2608], ["Ge", 0.7486, 0.7514, 0.2608], ["Ge", 0.3736, 0.1236, 0.2172], ["Ge", 0.3736, 0.6236, 0.2172], ["Ge", 0.8736, 0.1236, 0.2172], ["Ge", 0.8736, 0.6236, 0.2172], ["Si", 0.1264, 0.3764, 0.2172], ["Si", 0.1264, 0.8764, 0.2172], ["Si", 0.6264, 0.3764, 0.2172], ["Si", 0.6264, 0.8764, 0.2172], ["Si", 0.2486, 0.9986, 0.1745], ["Si", 0.2486, 0.4986, 0.1745], ["Si", 0.7486, 0.9986, 0.1745], ["Si", 0.7486, 0.4986, 0.1745], ["Ge", 0.0014, 0.2514, 0.1745], ["Ge", 0.0014, 0.7514, 0.1745], ["Ge", 0.5014, 0.2514, 0.1745], ["Ge", 0.5014, 0.7514, 0.1745], ["Ge", 0.1264, 0.1236, 0.1309], ["Ge", 0.3736, 0.3764, 0.1309], ["Ge", 0.1264, 0.6236, 0.1309], ["Ge", 0.3736, 0.8764, 0.1309], ["Ge", 0.6264, 0.1236, 0.1309], ["Ge", 0.8736, 0.3764, 0.1309], ["Ge", 0.6264, 0.6236, 0.1309], ["Ge", 0.8736, 0.8764, 0.1309], ["Ge", 0.9987, 0.9975, 0.0841], ["Ge", 0.2517, 0.2537, 0.0856], ["Ge", 0.0023, 0.4954, 0.0868], ["Ge", 0.2469, 0.7525, 0.0842], ["Ge", 0.4996, 0.0019, 0.0858], ["Ge", 0.7575, 0.2459, 0.0868], ["Ge", 0.4933, 0.4996, 0.0873], ["Ge", 0.7546, 0.7527, 0.0881], ["Ge", 0.3717, 0.1268, 0.0397], ["Ge", 0.3638, 0.6162, 0.0403], ["Ge", 0.8732, 0.12, 0.037], ["Ge", 0.8791, 0.6254, 0.0451], ["Si", 0.1312, 0.3808, 0.0419], ["Si", 0.1209, 0.8763, 0.0387], ["Si", 0.6343, 0.3813, 0.0502], ["Si", 0.6352, 0.8811, 0.0462], ["Si", 0.2322, 0.0147, 0.9982], ["Si", 0.2169, 0.5199, 0.9945], ["Si", 0.7265, 0.0114, 0.9962], ["Si", 0.7318, 0.5223, 0.0085], ["Ge", 0.0302, 0.2355, 0.998], ["Ge", 0.0054, 0.7297, 0.995], ["Ge", 0.5347, 0.2438, 0.0053], ["Ge", 0.527, 0.7297, 0.0116], ["O", 0.3724, 0.7995, 0.6893], ["O", 0.3322, 0.5141, 0.7077], ["O", 0.3865, 0.4628, 0.5833], ["Al", 0.4985, 0.5014, 0.5416], ["O", 0.9301, 0.1471, 0.5059], ["O", 0.0477, 0.0125, 0.8207], ["O", 0.2767, 0.8511, 0.468], ["Al", 0.0226, 0.748, 0.7553], ["O", 0.7722, 0.4034, 0.8142], ["Si", 0.513, 0.5003, 0.8808], ["O", 0.8524, 0.3485, 0.4553], ["O", 0.2422, 0.5264, 0.5218], ["O", 0.1985, 0.3207, 0.5697], ["Si", 0.0702, 0.9644, 0.694], ["Al", 0.6653, 0.1129, 0.8314], ["Al", 0.2626, 0.3975, 0.9056], ["O", 0.4182, 0.2719, 0.8143], ["O", 0.5629, 0.3096, 0.9548], ["Al", 0.2397, 0.386, 0.6958], ["O", 0.796, 0.264, 0.5595], ["O", 0.0659, 0.4306, 0.7124], ["Al", 0.8619, 0.2828, 0.8173], ["O", 0.436, 0.6482, 0.7521], ["Al", 0.2202, 0.0158, 0.8354], ["Si", 0.7964, 0.6824, 0.7484], ["Si", 0.4315, 0.7815, 0.5694], ["O", 0.4424, 0.1247, 0.9228], ["Si", 0.0297, 0.4711, 0.8541], ["Al", 0.5953, 0.1701, 0.9255], ["O", 0.4774, 0.036, 0.6832], ["O", 0.7592, 0.9562, 0.6219], ["O", 0.6336, 0.619, 0.9937], ["O", 0.7622, 0.2407, 0.9233], ["O", 0.6204, 0.9622, 0.8358], ["Al", 0.2921, 0.3528, 0.6117], ["O", 0.6236, 0.4281, 0.5543], ["O", 0.5718, 0.8252, 0.6559], ["Si", 0.733, 0.2977, 0.6699], ["Si", 0.4547, 0.904, 0.6694], ["Al", 0.8623, 0.061, 0.6344], ["O", 0.5423, 0.5339, 0.8311], ["O", 0.0567, 0.7548, 0.8128], ["Al", 0.1317, 0.608, 0.4956], ["Al", 0.6781, 0.8357, 0.6135], ["O", 0.142, 0.4667, 0.8843], ["O", 0.8753, 0.8719, 0.8702], ["O", 0.1941, 0.4341, 0.6451], ["O", 0.1036, 0.0649, 0.4487], ["Al", 0.0644, 0.7394, 0.5751], ["Al", 0.7043, 0.5385, 0.8185], ["O", 0.4287, 0.1991, 0.7408], ["O", 0.4296, 0.8736, 0.8916], ["O", 0.0177, 0.282, 0.9458], ["Al", 0.9326, 0.018, 0.8569], ["O", 0.3479, 0.2832, 0.6614], ["Al", 0.5837, 0.0059, 0.5418], ["O", 0.2022, 0.0155, 0.8917], ["O", 0.8378, 0.4882, 0.5785], ["O", 0.0061, 0.8531, 0.716], ["Al", 0.4188, 0.212, 0.8678], ["O", 0.045, 0.471, 0.4925], ["O", 0.2215, 0.3197, 0.7471], ["Al", 0.0783, 0.1171, 0.4987], ["Al", 0.077, 0.3706, 0.7631], ["O", 0.2741, 0.4449, 0.9578], ["O", 0.1228, 0.9999, 0.532], ["O", 0.342, 0.7195, 0.6042], ["Al", 0.2427, 0.815, 0.6444], ["O", 0.9862, 0.1072, 0.8988], ["Al", 0.9113, 0.2455, 0.9068], ["Al", 0.0631, 0.1103, 0.7772], ["Al", 0.6403, 0.6868, 0.6741], ["O", 0.9569, 0.5662, 0.6495], ["O", 0.8261, 0.1311, 0.8398], ["O", 0.9247, 0.6146, 0.7346], ["O", 0.6996, 0.5962, 0.768], ["O", 0.1344, 0.6462, 0.4442], ["O", 0.6068, 0.2575, 0.6899], ["O", 0.4695, 0.0794, 0.5703], ["O", 0.2114, 0.1298, 0.7961], ["O", 0.1199, 0.6213, 0.9822], ["O", 0.4718, 0.618, 0.9046], ["Al", 0.1362, 0.1425, 0.9161], ["O", 0.7407, 0.7435, 0.7084], ["Al", 0.6626, 0.8097, 0.8463], ["O", 0.2315, 0.0803, 0.5963], ["O", 0.6243, 0.1115, 0.9817], ["O", 0.1266, 0.7446, 0.524], ["O", 0.5125, 0.5046, 0.4876], ["O", 0.7174, 0.6839, 0.6249], ["O", 0.9497, 0.5876, 0.8603], ["Al", 0.3155, 0.2269, 0.7762], ["O", 0.3006, 0.951, 0.9621], ["O", 0.8181, 0.1847, 0.6606], ["O", 0.7305, 0.0481, 0.5403], ["Al", 0.1697, 0.3815, 0.5225], ["O", 0.3069, 0.6346, 0.8266], ["O", 0.3472, 0.3696, 0.4519], ["O", 0.141, 0.1176, 0.9759], ["O", 0.3815, 0.0591, 0.8483], ["O", 0.9479, 0.34, 0.864], ["O", 0.3804, 0.9214, 0.6244], ["O", 0.9116, 0.8854, 0.4557], ["O", 0.6965, 0.3591, 0.6259], ["Si", 0.4741, 0.5282, 0.7248], ["O", 0.8068, 0.3985, 0.6963], ["Al", 0.1138, 0.5667, 0.6427], ["O", 0.1996, 0.9336, 0.6768], ["O", 0.5519, 0.5687, 0.6857], ["Si", 0.3518, 0.0141, 0.586], ["Al", 0.212, 0.7396, 0.8079], ["Al", 0.5129, 0.7622, 0.9169], ["Al", 0.697, 0.3807, 0.9347], ["Al", 0.0858, 0.0116, 0.5959], ["O", 0.8651, 0.7723, 0.7809], ["O", 0.0667, 0.0746, 0.726], ["Al", 0.4472, 0.6438, 0.8075], ["O", 0.1719, 0.2507, 0.4888], ["O", 0.287, 0.88, 0.8174], ["O", 0.5289, 0.9739, 0.4922], ["O", 0.0667, 0.4593, 0.8057], ["O", 0.5643, 0.8496, 0.5713], ["Al", 0.9268, 0.4927, 0.6981], ["O", 0.142, 0.6074, 0.5904], ["Al", 0.8112, 0.8364, 0.9219], ["O", 0.44, 0.6581, 0.5431], ["O", 0.5863, 0.1899, 0.8709], ["O", 0.1348, 0.8563, 0.6012], ["O", 0.1853, 0.7141, 0.7529], ["Al", 0.4434, 0.9117, 0.8377], ["O", 0.9825, 0.248, 0.7812], ["O", 0.7877, 0.4514, 0.9699], ["O", 0.5203, 0.7751, 0.8236], ["O", 0.7515, 0.6814, 0.8407], ["O", 0.6503, 0.1554, 0.4555], ["Al", 0.9115, 0.7234, 0.8355], ["O", 0.9197, 0.7602, 0.9509], ["O", 0.6457, 0.4613, 0.894], ["Al", 0.8541, 0.6138, 0.608], ["O", 0.1908, 0.6792, 0.6693], ["Al", 0.4666, 0.1929, 0.688], ["O", 0.4143, 0.3925, 0.8859], ["Al", 0.5362, 0.2795, 0.7726], ["Al", 0.2097, 0.879, 0.5152], ["Si", 0.8444, 0.1352, 0.5459], ["O", 0.7777, 0.9605, 0.9536], ["Al", 0.3537, 0.9967, 0.9128], ["O", 0.0065, 0.0097, 0.6492], ["Al", 0.2918, 0.678, 0.7151], ["O", 0.6556, 0.1946, 0.7868], ["O", 0.2453, 0.2425, 0.8963], ["Si", 0.7393, 0.3851, 0.5791], ["O", 0.6646, 0.7986, 0.9029], ["O", 0.9373, 0.0841, 0.5831], ["Al", 0.2942, 0.5882, 0.5721], ["O", 0.4911, 0.8043, 0.9671], ["O", 0.9168, 0.7283, 0.5802], ["O", 0.5178, 0.4218, 0.7526], ["O", 0.3413, 0.8922, 0.5502]]}, "definitions": "The barrier for holes is the channel's valence edge less the insulator's, and that for electrons is the insulator's conduction edge less the channel's. By our own rule, the glass's valence edge passes over one filled level for every 20 anions, which in oxides usually puts it 0.2 to 0.7 eV under the highest, and with nitrogen can put it further. Its conduction edge passes over up to as many empty levels that are spread over fewer than ten atoms.", "run_times": ["r²SCAN and HSE06 on the channel's crystal in our DFT code (8 atoms): 227 s on 16 vCPUs (AMD EPYC).", "melt, quench and vibrations of the glass with PET-MAD, 6 runs (117 atoms): 1,820 to 1,961 s each on 4 vCPUs (AMD EPYC).", "r²SCAN relaxation of the glass in our DFT code, 6 runs (117 atoms): 81 to 266 s each on 16 vCPUs (AMD EPYC).", "levels of the glass in our DFT code, once with HSE06 and twice with dielectric-dependent PBE0, 6 runs (117 atoms): 115 to 319 s each on 16 vCPUs (AMD EPYC).", "melt and quench of the insulator on the channel with PET-MAD, 10 runs (247 atoms): 513 to 1,923 s each on 16 vCPUs (AMD EPYC, Intel Xeon).", "r²SCAN relaxation of the stack in our DFT code, 10 runs (247 atoms): 156 to 688 s each on 16 vCPUs (AMD EPYC, Intel Xeon)."]}